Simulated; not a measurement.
{"formula": "ScNi2Ge2Si", "space_group": "I4/mmm", "property": "optical response and colour of a metal", "method": {"name": "r²SCAN", "program": "dft", "known_error": "In our tests on 21 metals, its reflectance near 633 nm missed the measured one by 4 percentage points in the median, but by 19 to 28 in copper, TiN and AuAl₂, and in an earlier test by 38 in VN."}, "notes": ["The spectrum is that of independent particles, without local fields or spin–orbit coupling. The free electrons' damping isn't calculated, but taken as 0.1 eV. The transitions between bands are smeared by 0.1 eV, and their lifetimes, which would smooth peaks and dips, are left out.", "A reflectance is a flat surface's at normal incidence, and the colour is that of its mirror reflection in daylight. They and ε are means over polarisations. The film is free-standing and has that mean ε, and the sunlight is AM1.5G. The sphere is far smaller than the wavelength, and a value for a range is a mean over photon energy.", "The lowest plasmon is taken as the first energy at which ε₁ rises through zero with an ε₂ under 2, or under 5 if that zero is sharp. The strongest peak of energy loss can lie far higher. Over 8 eV ε₁ often grazes zero, so the plasmon can be many eV wide, and another zero could have counted. Its energy hasn't been tested against measurement."], "values": {"unscreened_plasma_energy_of_free_electrons_eV": 4.48, "least_unscreened_plasma_energy_over_polarisations_eV": 3.74, "polarisation_of_plasmon_and_onset": "across c", "lowest_plasmon_eV": 17.44, "interband_onset_eV": null, "reflectance_percent": {"450 nm": 49, "550 nm": 52, "633 nm": 50, "650 nm": 50}, "permittivity_at_633_nm": {"ε1": 3.2, "ε2": 18}, "interband_ε2": {"0.5 eV": 69, "0.75 eV": 37, "1 eV": 24, "1.25 eV": 21, "1.5 eV": 20, "2 eV": 19, "3 eV": 15, "5 eV": 11}, "colour_CIELAB": {"L*": 77, "a*": -1, "b*": 2, "C*": 2}, "sunlight_absorbed_by_an_opaque_piece_percent": 43, "daylight_through_a_10_nm_film_percent": 24, "width_of_hyperbolic_range_eV": 0.0, "absorption_of_a_small_sphere_in_water_um2_per_um3": {"400 to 700 nm": 14, "700 to 1350 nm": 6.6}, "mean_interband_ε2_from_800_to_2500_nm": 30}, "structure": {"cell": {"a": 3.916, "c": 23.475}, "sites": [["Sc", "4e", 0, 0, 0.1561], ["Ni", "4d", 0, 0.5, 0.25], ["Ni", "4e", 0, 0, 0.3961], ["Ge", "8g", 0, 0.5, 0.0532], ["Si", "4e", 0, 0, 0.3016]], "relaxed_in": "r²SCAN", "starting_structure": "a calculated one, made by putting other elements into a structure from the Materials Project or the Crystallography Open Database and relaxing it with the learned potential PET-OMat"}, "ground_state": {"method": "r²SCAN", "program": "dft", "energy_above_hull_meV_per_atom": 45, "magnetic_order": "none"}, "notes_on_the_results": {"notes": ["The free electrons' plasma energy is 4.48 eV (4.8 across c and 3.7 along c). The plasmon is given for light polarised across c, where the crystal conducts best. That polarisation's ε₁ first rises through zero at 1.29 eV, but with an ε₂ of 23 that is too damped to count as a plasmon. The lowest zero that is sharp, or has little loss, is the plasmon at 17.44 eV.", "For light polarised across c, the ε₂ of the transitions between bands is already over 1 at 0.3 eV, the lowest energy that is looked at, so no onset is given. A clear window, in which it stays under 1 just above the plasmon, is looked for only where the plasmon lies under 5 eV.", "At 633 nm, depending on the polarisation, it reflects 53% across c and 45% along c, a contrast of 7 points by the unrounded values.", "The absorption of a small sphere of it in water has no strong, clear peak between 0.5 and 5 eV, but rises to 47 μm² per μm³ by 5 eV. The sphere's plasmon needs ε₁ near −3.5 and a small ε₂.", "From 2.13 eV to 3.35 eV, ε₁ is negative for one polarisation and positive for another, and that is the widest of several such stretches. But to count as hyperbolic it has to be larger in size than ε₂ in both, and no such range is 0.05 eV wide. Within that stretch it comes nearest at 3.04 eV, where ε is −1.7 + 14i across c and 4.3 + 17i along c."]}, "run_times": {"this_property": ["r²SCAN single point with independent-particle optics (12 atoms, 324 k-points, 162-point k-mesh for the optics, 167 bands, k·p interpolation between the k-points): 2.1 min on 4 vCPUs (AMD EPYC)."]}}